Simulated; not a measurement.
{"formula": "SrHfO3", "space_group": "I4/mcm", "property": "Seebeck coefficient against doping and temperature", "of": {"carriers": "holes"}, "method": {"name": "Boltzmann equation at a constant relaxation time, on r²SCAN's bands with spin–orbit coupling", "program": "The DFT code and BoltzTraP2 26.3.1"}, "notes": ["BoltzTraP2 interpolated the bands from 125 k-points that symmetry leaves distinct, and misses further points near the edges by about 1 meV.", "Each mass is that of one parabolic band with as many holes and the same conductivity or Seebeck coefficient.", "The values without an axis are for grains of all orientations side by side.", "While one sign of carrier conducts, the coefficient depends on how the relaxation time changes with energy, and not on its length. The second set of values has scattering in proportion to the density of states, which in doped crystals missed measurements by more, nearly always falling short, and sometimes had the wrong sign.", "Doping only moves the Fermi level in the static crystal's bands, which is crude at 10²¹ per cm³. Phonon drag and polarons are left out, and whether the crystal can be so doped or so heated isn't calculated.", "The remaining notes are on the crystal's structure and ground state.", "A real form can lie above another if it is made at high pressure or temperature. DFT can also misrank two forms, as r²SCAN puts rutile above anatase, and hcp Co above bcc.", "The gap in r²SCAN is typically 20 to 30% too narrow, by our tests.", "With spin–orbit coupling a gap in r²SCAN is usually too narrow, so it needn't be nearer the real one than the gap without."], "caution": "Some of these results are doubtful; see the notes after them.", "values": {"net_doping_per_cm3": [1e+18, 1e+19, 1e+20, 1e+21], "seebeck_coefficient_microvolt_per_K": {"300 K": [723, 525, 333, 163], "600 K": [831, 633, 436, 244], "900 K": [883, 685, 487, 292]}, "seebeck_coefficient_with_scattering_by_density_of_states_microvolt_per_K": {"300 K": [577, 380, 192, 75], "600 K": [727, 529, 333, 159], "900 K": [806, 608, 411, 224]}, "seebeck_coefficient_by_axis_microvolt_per_K": {"a": {"300 K": [704, 506, 316, 155], "600 K": [826, 628, 431, 242], "900 K": [884, 685, 487, 293]}, "c": {"300 K": [768, 570, 372, 177], "600 K": [841, 642, 444, 248], "900 K": [883, 685, 487, 290]}}, "conductivity_over_relaxation_time_1e18_per_ohm_m_s": {"300 K": [0.014, 0.14, 1.4, 12], "600 K": [0.01, 0.1, 1.0, 9.7], "900 K": [0.0085, 0.085, 0.85, 8.2]}, "conductivity_over_relaxation_time_by_axis_1e18_per_ohm_m_s": {"a": {"300 K": [0.015, 0.15, 1.4, 11], "600 K": [0.01, 0.1, 0.99, 9.2], "900 K": [0.0081, 0.081, 0.81, 7.8]}, "c": {"300 K": [0.013, 0.13, 1.3, 13], "600 K": [0.011, 0.11, 1.1, 11], "900 K": [0.0094, 0.094, 0.93, 9.1]}}, "fermi_level_below_the_valence_band_top_eV": {"300 K": [-0.14, -0.08, -0.02, 0.05], "600 K": [-0.36, -0.24, -0.12, 0.01], "900 K": [-0.61, -0.43, -0.25, -0.06]}, "conductivity_mass_in_electron_masses": {"300 K": [2.0, 2.0, 2.0, 2.4], "600 K": [2.7, 2.7, 2.7, 2.9], "900 K": [3.3, 3.3, 3.3, 3.4]}, "seebeck_mass_in_electron_masses": {"300 K": [5.9, 5.9, 6.2, 6.9], "600 K": [6.8, 6.9, 6.9, 7.0], "900 K": [6.8, 6.8, 6.8, 6.8]}, "highest_power_factor_over_relaxation_time_1e10_W_per_m_K2_s": {"300 K": 32, "600 K": 58, "900 K": 70}, "doping_at_that_power_factor_per_cm3": {"300 K": 1e+21, "600 K": 1e+21, "900 K": 1e+21}, "seebeck_coefficient_at_that_power_factor_microvolt_per_K": {"300 K": 163, "600 K": 244, "900 K": 292}, "gap_of_these_bands_eV": 4.58}, "structure": {"cell": {"a": 5.742, "c": 8.295}, "sites": [["Sr", "4b", 0, 0.5, 0.25], ["Hf", "4c", 0, 0, 0], ["O", "4a", 0, 0, 0.25], ["O", "8h", 0.1958, 0.6958, 0]], "relaxed_in": "r²SCAN", "starting_structure": "a calculated one from the Materials Project"}, "ground_state": {"method": "r²SCAN", "program": "dft", "energy_above_hull_meV_per_atom": 7, "magnetic_order": "none"}, "notes_on_the_results": {"notes": ["The bands have a gap of 4.58 eV, against a gap of 4.70 eV without spin–orbit coupling.", "Within 0.3 eV of their top, the valence bands have maxima at Γ (one valley), at Γ (one valley, 0.03 eV lower), at the zone-boundary point k = (0.5, 0.5, 0) (2 valleys, 0.04 eV lower), at Γ (one valley, shared by 2 bands, 0.09 eV lower) and further off at other points. Here k is in the reciprocal axes of the conventional cell. Valleys with a barrier of under 15 meV between them count as one.", "The highest power factor is sought among the dopings of 10¹⁷ to 10²¹ per cm³ that give the coefficient the carriers' own sign, and leave the Fermi level within 0.5 eV of the gap. At 300, 600 and 900 K it is still rising at one of those limits.", "The remaining notes are on the crystal's structure and ground state.", "The crystal lies 7 meV per atom above another structure of this formula, one from the Materials Project in space group Pnma."], "on_the_method": {"known_error": "In our only tests with gaps over 1 eV in r²SCAN, on three oxides and TiCoSb, whose gaps reach 2.2 eV, it fell short of all 14 measured coefficients, typically by a third."}}, "run_times": {"this_property": ["r²SCAN+SOC single point with band energies, 2 runs (10 atoms, 75 k-points): 12 s (bands at 40 k-points) and 16 s (bands at 97 k-points) on 16 vCPUs (AMD EPYC).", "r²SCAN+SOC single point with band energies (10 atoms, 75 k-points, bands at 16 k-points): 14 s on 4 vCPUs (AMD EPYC).", "BoltzTraP2, band interpolation and Boltzmann transport (10 atoms, 12 bands, 125 irreducible k-points): 5 s on 4 vCPUs (AMD EPYC).", "BoltzTraP2, band interpolation and search for valleys (10 atoms, 12 bands, 125 irreducible k-points): 4 s on 4 vCPUs (AMD EPYC).", "Together these used 9.0 vCPU-minutes."]}}